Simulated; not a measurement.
{"formula": "ZrPd9Ga2", "space_group": "P4/mmm", "property": "relaxed structure and formation energy", "method": {"name": "r²SCAN", "program": "dft", "known_error": "On alloys and other crystals with few anions or none in our tests, it missed measured formation enthalpies by 0.05 eV per atom and volumes by 1.5% on average. Its competing phases and elements may have used any of our builds. Put on one zero, their energies agreed within 0.13 meV per atom in nine of ten, but about one magnetic run in fifty ended in another state."}, "notes": ["A learned potential took the relaxation's first steps, and DFT finished it. No distortion of lower symmetry was looked for, except any that an order of spins or orbitals brings, so the crystal may be unstable against one.", "The hull is built from a list of measured and predicted phases of these elements, in the same method. Most of those were relaxed by a learned potential and then loosely by DFT, which in a few left the potential's cell as it was.", "In our tests the cohesive energies of 22 transition metals missed by 0.4 eV per atom on average, and a compound carries its elements' errors in proportion.", "The states at the Fermi level are averaged over about 0.1 eV.", "A label such as Pd1 counts that element's sites, in the structure's order.", "The formation energy is relative to ω-Zr (lower in r²SCAN than its usual form), fcc Pd (ferromagnetic in r²SCAN, unlike the real metal; the moments lower that metal by about 10 meV per Pd atom) and α-Ga.", "Our list of phases has no other structure of this formula, so none was compared."], "structure": {"cell": {"a": 3.958, "c": 11.586}, "sites": [["Zr", "1a", 0, 0, 0], ["Pd", "1c", 0.5, 0.5, 0], ["Pd", "2e", 0, 0.5, 0.5], ["Pd", "2h", 0.5, 0.5, 0.3356], ["Pd", "4i", 0, 0.5, 0.1722], ["Ga", "2g", 0, 0, 0.3419]], "relaxed_in": "r²SCAN", "before_relaxation": {"source": "a calculated one from the Alexandria database", "space_group": "P4/mmm", "cell": {"a": 3.989, "c": 11.735}, "sites": [["Zr", "1a", 0, 0, 0], ["Pd", "1c", 0.5, 0.5, 0], ["Pd", "2e", 0, 0.5, 0.5], ["Pd", "2h", 0.5, 0.5, 0.3356], ["Pd", "4i", 0, 0.5, 0.172], ["Ga", "2g", 0, 0, 0.3414]]}}, "values": {"formation_energy_eV_per_atom": -0.608, "energy_above_hull_meV_per_atom": 23, "cohesive_energy_eV_per_atom": 4.63, "band_gap_eV": 0.0, "states_at_fermi_level_per_eV_per_atom": 0.54, "unenhanced_sommerfeld_coefficient_mJ_per_K2_per_mol_of_atoms": 1.26, "density_g_per_cm3": 10.87, "volume_Å3_per_atom": 15.13, "magnetic_order": "none", "dimensions_of_bonding": 3, "is_polar": false, "nearest_neighbours_Å": {"Pd–Ga": 2.7, "Pd–Pd": 2.74, "Zr–Pd": 2.8}, "neighbours": {"Zr": "12 Pd (4 at 2.80 and 8 at 2.81 Å) [cuboctahedron]", "Pd1": "4 Zr at 2.80 Å and 8 Pd at 2.81 Å [cuboctahedron]", "Pd2": "4 Ga at 2.70 Å and 8 Pd (4 at 2.75 and 4 at 2.80 Å) [cuboctahedron]", "Pd3": "8 Pd (4 at 2.74 and 4 at 2.75 Å) and 4 Ga at 2.80 Å [cuboctahedron]", "Pd4": "8 Pd (2 at 2.74, 4 at 2.80 and 2 at 2.81 Å), 2 Ga at 2.79 Å and 2 Zr at 2.81 Å [cuboctahedron]", "Ga": "12 Pd (4 at 2.70, 4 at 2.79 and 4 at 2.80 Å) [cuboctahedron]"}, "shortest_distances_of_other_pairs_Å": {"Ga–Ga": 3.66, "Zr–Zr": 3.96, "Zr–Ga": 3.96}, "lowest_mixture_of_other_formulas": [{"formula": "Pd2Ga", "space_group": "Pnma", "share_of_atoms": 0.5, "formation_energy_eV_per_atom": -0.645, "structure_is_from": "the Materials Project"}, {"formula": "ZrPd5", "space_group": "Cmmm", "share_of_atoms": 0.5, "formation_energy_eV_per_atom": -0.617, "structure_is_by_analogy": true}], "energy_above_that_mixture_meV_per_atom": 23}, "notes_on_the_results": {"notes": ["The relaxed crystal is itself among the listed phases, one from Alexandria.", "No lower state came from starting with parallel spins."]}, "run_times": {"relaxation_and_ground_state": ["The learned potential PET-MAD, first guess at the structure, which DFT may not use (12 atoms): 13 s on 4 vCPUs (AMD EPYC).", "r²SCAN single point, 5 runs (12 atoms): from 12 s (243 k-points, light settings) to 25 s (486 k-points) on 4 vCPUs (AMD EPYC), summing to 90 s.", "r²SCAN relaxation, 2 runs (12 atoms): 9 s (196 k-points, 6 steps) and 16 s (486 k-points, 5 steps) on 16 vCPUs (AMD EPYC).", "r²SCAN single point with band energies (12 atoms, 256 k-points, bands at 126 k-points): 12 s on 16 vCPUs (AMD EPYC).", "Together these used 17 vCPU-minutes."]}}